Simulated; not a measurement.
{"formula": "BaFe2C2", "space_group": "I4/mmm", "property": "plasma frequency and Fermi velocity", "method": {"name": "r²SCAN", "program": "The DFT code and BoltzTraP2 26.3.1", "known_error": "In our tests on 28 metals, its plasma frequencies missed the measured ones by 13% in the median and were mostly too high, most of all in the magnets Fe and FeSn, at 1.7 and 2.6 times the measured."}, "notes": ["BoltzTraP2 interpolated the bands from 889 irreducible k-points. The sums over the Fermi surface are at 300 K, without spin–orbit coupling. The plasma frequency is Drude's, unscreened. All electrons are taken to have one mean free path λ, which isn't calculated. Correlations that make electrons heavier are left out.", "These are the figures of the magnetic order that is given, and can change much with that order.", "The remaining notes are on the crystal's structure and ground state.", "r²SCAN puts the magnetic metals Cr, Fe and Co too low in energy beside many of their compounds, so one that has been made can seem unstable, most of all where that element is among its competing phases.", "r²SCAN can give a metal moments that are too large, or that the real one lacks, and can choose the wrong order."], "structure": {"cell": {"a": 3.548, "c": 11.241}, "sites": [["Ba", "2a", 0, 0, 0], ["Fe", "4d", 0, 0.5, 0.25], ["C", "4e", 0, 0, 0.3182]], "relaxed_in": "r²SCAN", "starting_structure": "a calculated one, made by putting other elements into a structure from the Materials Project or the Crystallography Open Database and relaxing it with the learned potential PET-OMat"}, "values": {"plasma_frequency_eV": 2.0, "rms_fermi_velocity_1e5_m_per_s": 2.23, "resistivity_times_mean_free_path_1e-16_ohm_m2": 30.2, "lowest_plasma_frequency_eV": 1.71, "highest_plasma_frequency_eV": 2.12, "resistivity_times_mean_free_path_along_best_axis_1e-16_ohm_m2": 26.5, "resistivity_times_mean_free_path_along_worst_axis_1e-16_ohm_m2": 41.4}, "ground_state": {"method": "r²SCAN", "program": "dft", "energy_above_hull_meV_per_atom": 161, "magnetic_order": "antiferromagnetic"}, "notes_on_the_results": {"notes": ["The plasma frequency is 2.12 eV in the ab plane and 1.71 along c, with a root mean square of 2.00. On their own k-mesh, these sums have 0.43 states per eV and atom at the Fermi level.", "The resistivity times λ is 26.5 × 10⁻¹⁶ Ω m² in the ab plane and 41.4 along c, with a harmonic mean of 30.2."]}, "run_times": {"this_property": ["r²SCAN single point with band energies, 8 runs (10 atoms, 588 k-points, spin-polarised): from 11 s (bands at 140 k-points) to 21 s (bands at 445 k-points) on 16 vCPUs (AMD EPYC), summing to 2.2 min.", "BoltzTraP2, band interpolation and Boltzmann transport, 4 runs (10 atoms): from 5 s (20 bands, 60 irreducible k-points) to 11 s (22 bands, 889 irreducible k-points) on 4 vCPUs (AMD EPYC), summing to 30 s.", "Together these used 38 vCPU-minutes."]}}